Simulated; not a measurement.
{"formula": "SrCu2Ag", "space_group": "R3m", "property": "relaxed structure and formation energy", "method": {"name": "r²SCAN", "program": "dft", "known_error": "On alloys and other crystals with few anions or none in our tests, it missed measured formation enthalpies by 0.05 eV per atom and volumes by 1.5% on average. Its competing phases and elements may have used any of our builds. Put on one zero, their energies agreed within 0.13 meV per atom in nine of ten, but about one magnetic run in fifty ended in another state."}, "notes": ["A learned potential took the relaxation's first steps, and DFT finished it. No distortion of lower symmetry was looked for, except any that an order of spins or orbitals brings, so the crystal may be unstable against one.", "The hull is built from a list of measured and predicted phases of these elements, in the same method. Most of those were relaxed by a learned potential and then loosely by DFT, which in a few left the potential's cell as it was.", "In our tests the cohesive energies of 22 transition metals missed by 0.4 eV per atom on average, and a compound carries its elements' errors in proportion.", "The states at the Fermi level are averaged over about 0.1 eV.", "A label such as Cu1 counts that element's sites, in the structure's order.", "The formation energy is relative to fcc Sr (ferromagnetic in r²SCAN, unlike the real metal; the moments lower that metal by about 8 meV per Sr atom), fcc Cu and fcc Ag.", "Our list of phases has no other structure of this formula, so none was compared."], "structure": {"cell": {"a": 4.315, "c": 16.045}, "sites": [["Sr", "3a", 0, 0, 0], ["Cu", "3a", 0, 0, 0.196], ["Cu", "3a", 0, 0, 0.5172], ["Ag", "3a", 0, 0, 0.8048]], "relaxed_in": "r²SCAN", "before_relaxation": {"source": "a calculated one from the Alexandria database", "space_group": "R3m", "cell": {"a": 4.397, "c": 15.882}, "sites": [["Sr", "3a", 0, 0, 0], ["Cu", "3a", 0, 0, 0.1962], ["Cu", "3a", 0, 0, 0.5161], ["Ag", "3a", 0, 0, 0.8034]]}}, "values": {"formation_energy_eV_per_atom": -0.058, "energy_above_hull_meV_per_atom": 92, "cohesive_energy_eV_per_atom": 3.17, "band_gap_eV": 0.0, "states_at_fermi_level_per_eV_per_atom": 0.36, "unenhanced_sommerfeld_coefficient_mJ_per_K2_per_mol_of_atoms": 0.84, "density_g_per_cm3": 6.21, "volume_Å3_per_atom": 21.56, "magnetic_order": "none", "dimensions_of_bonding": 3, "is_polar": true, "nearest_neighbours_Å": {"Cu–Cu": 2.5, "Cu–Ag": 2.6, "Sr–Ag": 3.13}, "neighbours": {"Sr": "4 Ag (1 at 3.13 and 3 at 3.33 Å) and 7 Cu (1 at 3.14, 3 at 3.33 and 3 at 3.46 Å)", "Cu1": "3 Cu at 2.50 Å, 3 Ag at 2.66 Å and 4 Sr (1 at 3.14 and 3 at 3.33 Å)", "Cu2": "3 Cu at 2.50 Å, 3 Ag at 2.60 Å and 3 Sr at 3.46 Å", "Ag": "6 Cu (3 at 2.60 and 3 at 2.66 Å) and 4 Sr (1 at 3.13 and 3 at 3.33 Å)"}, "lowest_mixture_of_other_formulas": [{"formula": "SrCu13", "space_group": "Fm-3c", "share_of_atoms": 0.538, "formation_energy_eV_per_atom": -0.031, "structure_is_by_analogy": true}, {"formula": "SrAg", "space_group": "Pnma", "share_of_atoms": 0.346, "formation_energy_eV_per_atom": -0.289, "structure_is_from": "the Materials Project"}, {"formula": "SrAg2", "space_group": "Imma", "share_of_atoms": 0.115, "formation_energy_eV_per_atom": -0.287, "structure_is_from": "the Materials Project"}], "energy_above_that_mixture_meV_per_atom": 92}, "notes_on_the_results": {"notes": ["No lower state came from starting with parallel spins."]}, "run_times": {"relaxation_and_ground_state": ["The learned potential PET-MAD, first guess at the structure, which DFT may not use (4 atoms): 17 s on 4 vCPUs (AMD EPYC).", "r²SCAN single point, 4 runs (4 atoms): from 4 s (448 k-points, light settings) to 13 s (448 k-points, spin-polarised, light settings) on 4 vCPUs, summing to 39 s.", "r²SCAN relaxation (4 atoms, 500 k-points, 5 steps): 18 s on 4 vCPUs (Intel Xeon).", "r²SCAN relaxation (4 atoms, 2,560 k-points, 6 steps): 9 s on 16 vCPUs (AMD EPYC).", "r²SCAN single point with band energies (4 atoms, 675 k-points, bands at 264 k-points): 15 s on 4 vCPUs (AMD EPYC).", "Together these used 8.3 vCPU-minutes."]}}